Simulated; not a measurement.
{"series": "H in the O vacancy + H on a nearby anion → the vacancy + H₂, in a cell of charge +2, at the vacancy that O257 leaves in a stack of amorphous HfO₂ on amorphous InGa₃Zn₂O₈, and in stacks made from the same glass, by the channel's share of In among In and Ga", "what_changes": "the channel's share of In among In and Ga, and with it the glass's own bonds and built-in field, as it rearranged when its cations were replaced. So a change between members is partly an accident of this small cell, and needn't have the sign of the mean over a film", "about": "These values are gathered from the members' own records, and the series may have further members that aren't given here. A pair of members is compared in the methods that have both. The methods disagree on it if two put it in opposite orders, each by more than any stated margin, and it's otherwise too close to tell if one is within that margin. Signs are counted likewise. A percentage is null where the mean size is within the margin. Agreement between methods doesn't show that they're right.", "quantities": [{"quantity": "the barrier from the start, in eV", "methods_and_checks": ["Plane-wave PAW DFT, with waves that fade out about a cutoff of 510 eV and end at 561, the one k-point (¼, ¼, ¼) and 0.01 eV of Gaussian smearing. A learned potential proposed each route, and r²SCAN and HSE06 each relaxed its ends and its elastic band, unless a member's note says otherwise. The other hybrids are single points on HSE06's path, and the other functionals on r²SCAN's. Each member has its own lowest route, so the partner atoms can differ, as well as what the series changes. A route has a start and an end. Each is this route's own local minimum, with the reactants or the products side by side, and their lowest form can lie well under it. Against 10 measured activation energies of H₂'s reaction with dangling bonds and of the H's loss, with zero-point terms, HSE06 was 0.35 eV off on average (16% of their size). That missed our marks, but beat predicting no change between like cases. The others' mean misses were: HISS 0.36 eV (17%), r²SCAN 0.39 eV (18%). At the Si and Ge of a channel, its barriers counted from H₂ in the gas were on average 0.33 eV too low (21%), and its energies to free an H atom 0.48 eV too high (18%). Some of the measured barriers count from H₂ dissolved in the oxide, which could move that first error by 0.1 eV (6%) either way. Those are all in Si, SiGe, SiC or SiO₂, and no other material's, passivant's or step's energy was checked."], "members": [{"member": "25%: a vacancy of O, with amorphous InGa₃Zn₂O₈", "note": "In HSE06 and r²SCAN the end's H₂ is stretched, so it is bound to the site and not free. In HSE06 and r²SCAN the end lies under 0.03 eV below the top, and so is hardly a minimum. In r²SCAN another route's start, with the reactants placed otherwise, lies 0.24 eV under this one's, so the barrier from there is that much higher.", "HSE06": 1.12, "HISS": 1.27, "r²SCAN": 1.03}, {"member": "50%: a vacancy of O, with amorphous InGaZnO₄", "note": "The two paths differ in whether In33–O114 changes, so some of the functionals' spread may come from that.", "HSE06": 1.45, "HISS": 1.47, "r²SCAN": 1.43}, {"member": "75%: a vacancy of O, with amorphous In₃GaZn₂O₈", "note": "In r²SCAN another route's start, with the reactants placed otherwise, lies 0.70 eV under this one's, so the barrier from there is that much higher.", "HSE06": 0.89, "HISS": 0.98, "r²SCAN": 0.78}], "agreement": {"margin": 0.05, "all methods": {"on_each_member's_sign": {"agree": 3, "disagree": 0}, "on_each_pair's_order": {"agree": 3, "disagree": 0}}, "HISS against HSE06": {"on_each_member's_sign": {"agree": 3, "disagree": 0}, "on_each_pair's_order": {"agree": 3, "disagree": 0}, "mean_difference": 0.0867, "mean_absolute_difference_as_percent_of_the_mean_size": 7.5, "mean_absolute_difference_in_changes_between_members_as_percent_of_their_mean_size": 23.2}, "r²SCAN against HSE06": {"on_each_member's_sign": {"agree": 3, "disagree": 0}, "on_each_pair's_order": {"agree": 3, "disagree": 0}, "mean_difference": -0.0733, "mean_absolute_difference_as_percent_of_the_mean_size": 6.4, "mean_absolute_difference_in_changes_between_members_as_percent_of_their_mean_size": 16.1}}}, {"quantity": "the reverse barrier, in eV", "methods_and_checks": ["Plane-wave PAW DFT, with waves that fade out about a cutoff of 510 eV and end at 561, the one k-point (¼, ¼, ¼) and 0.01 eV of Gaussian smearing. A learned potential proposed each route, and r²SCAN and HSE06 each relaxed its ends and its elastic band, unless a member's note says otherwise. The other hybrids are single points on HSE06's path, and the other functionals on r²SCAN's. Each member has its own lowest route, so the partner atoms can differ, as well as what the series changes. A route has a start and an end. Each is this route's own local minimum, with the reactants or the products side by side, and their lowest form can lie well under it. Against 10 measured activation energies of H₂'s reaction with dangling bonds and of the H's loss, with zero-point terms, HSE06 was 0.35 eV off on average (16% of their size). That missed our marks, but beat predicting no change between like cases. The others' mean misses were: HISS 0.36 eV (17%), r²SCAN 0.39 eV (18%). At the Si and Ge of a channel, its barriers counted from H₂ in the gas were on average 0.33 eV too low (21%), and its energies to free an H atom 0.48 eV too high (18%). Some of the measured barriers count from H₂ dissolved in the oxide, which could move that first error by 0.1 eV (6%) either way. Those are all in Si, SiGe, SiC or SiO₂, and no other material's, passivant's or step's energy was checked."], "members": [{"member": "25%: a vacancy of O, with amorphous InGa₃Zn₂O₈", "note": "In HSE06 and r²SCAN the end's H₂ is stretched, so it is bound to the site and not free. In HSE06 and r²SCAN the end lies under 0.03 eV below the top, and so is hardly a minimum. In r²SCAN another route's start, with the reactants placed otherwise, lies 0.24 eV under this one's, so the barrier from there is that much higher.", "HSE06": 0.02, "HISS": 0.03, "r²SCAN": 0.01}, {"member": "50%: a vacancy of O, with amorphous InGaZnO₄", "note": "The two paths differ in whether In33–O114 changes, so some of the functionals' spread may come from that.", "HSE06": 0.45, "HISS": 0.51, "r²SCAN": 0.49}, {"member": "75%: a vacancy of O, with amorphous In₃GaZn₂O₈", "note": "In r²SCAN another route's start, with the reactants placed otherwise, lies 0.70 eV under this one's, so the barrier from there is that much higher.", "HSE06": 0.13, "HISS": 0.18, "r²SCAN": 0.12}], "agreement": {"margin": 0.05, "all methods": {"on_each_member's_sign": {"agree": 2, "disagree": 0, "too_close_to_tell": 1}, "on_each_pair's_order": {"agree": 3, "disagree": 0}}, "HISS against HSE06": {"on_each_member's_sign": {"agree": 2, "disagree": 0, "too_close_to_tell": 1}, "on_each_pair's_order": {"agree": 3, "disagree": 0}, "mean_difference": 0.04, "mean_absolute_difference_as_percent_of_the_mean_size": 20.0, "mean_absolute_difference_in_changes_between_members_as_percent_of_their_mean_size": 11.6}, "r²SCAN against HSE06": {"on_each_member's_sign": {"agree": 2, "disagree": 0, "too_close_to_tell": 1}, "on_each_pair's_order": {"agree": 3, "disagree": 0}, "mean_difference": 0.00667, "mean_absolute_difference_as_percent_of_the_mean_size": 10.0, "mean_absolute_difference_in_changes_between_members_as_percent_of_their_mean_size": 11.6}}}, {"quantity": "the reaction energy, in eV", "methods_and_checks": ["Plane-wave PAW DFT, with waves that fade out about a cutoff of 510 eV and end at 561, the one k-point (¼, ¼, ¼) and 0.01 eV of Gaussian smearing. A learned potential proposed each route, and r²SCAN and HSE06 each relaxed its ends and its elastic band, unless a member's note says otherwise. The other hybrids are single points on HSE06's path, and the other functionals on r²SCAN's. Each member has its own lowest route, so the partner atoms can differ, as well as what the series changes. A route has a start and an end. Each is this route's own local minimum, with the reactants or the products side by side, and their lowest form can lie well under it. Against 10 measured activation energies of H₂'s reaction with dangling bonds and of the H's loss, with zero-point terms, HSE06 was 0.35 eV off on average (16% of their size). That missed our marks, but beat predicting no change between like cases. The others' mean misses were: HISS 0.36 eV (17%), r²SCAN 0.39 eV (18%). At the Si and Ge of a channel, its barriers counted from H₂ in the gas were on average 0.33 eV too low (21%), and its energies to free an H atom 0.48 eV too high (18%). Some of the measured barriers count from H₂ dissolved in the oxide, which could move that first error by 0.1 eV (6%) either way. Those are all in Si, SiGe, SiC or SiO₂, and no other material's, passivant's or step's energy was checked."], "members": [{"member": "25%: a vacancy of O, with amorphous InGa₃Zn₂O₈", "note": "In HSE06 and r²SCAN the end's H₂ is stretched, so it is bound to the site and not free. In HSE06 and r²SCAN the end lies under 0.03 eV below the top, and so is hardly a minimum. In r²SCAN another route's start, with the reactants placed otherwise, lies 0.24 eV under this one's, so the barrier from there is that much higher.", "HSE06": 1.1, "HISS": 1.24, "r²SCAN": 1.02}, {"member": "50%: a vacancy of O, with amorphous InGaZnO₄", "note": "The two paths differ in whether In33–O114 changes, so some of the functionals' spread may come from that.", "HSE06": 1.0, "HISS": 0.97, "r²SCAN": 0.94}, {"member": "75%: a vacancy of O, with amorphous In₃GaZn₂O₈", "note": "In r²SCAN another route's start, with the reactants placed otherwise, lies 0.70 eV under this one's, so the barrier from there is that much higher.", "HSE06": 0.76, "HISS": 0.8, "r²SCAN": 0.67}], "agreement": {"margin": 0.05, "all methods": {"on_each_member's_sign": {"agree": 3, "disagree": 0}, "on_each_pair's_order": {"agree": 3, "disagree": 0}}, "HISS against HSE06": {"on_each_member's_sign": {"agree": 3, "disagree": 0}, "on_each_pair's_order": {"agree": 3, "disagree": 0}, "mean_difference": 0.05, "mean_absolute_difference_as_percent_of_the_mean_size": 7.3, "mean_absolute_difference_in_changes_between_members_as_percent_of_their_mean_size": 50.0}, "r²SCAN against HSE06": {"on_each_member's_sign": {"agree": 3, "disagree": 0}, "on_each_pair's_order": {"agree": 3, "disagree": 0}, "mean_difference": -0.0767, "mean_absolute_difference_as_percent_of_the_mean_size": 8.0, "mean_absolute_difference_in_changes_between_members_as_percent_of_their_mean_size": 8.8}}}]}